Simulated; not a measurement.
{"material": "amorphous SiO₂/largely crystalline HfO₂ with an oxide layer of 50% Ce and 50% Ga", "family": "dipole layers between amorphous silica and largely crystalline hafnia", "design": {"dopant": "Ce", "codopant": "Ga", "share": 50}, "added_cations_1e14_per_cm2": {"Ce": 3.63, "Ga": 3.63}, "method": "Learned potentials made this structure. NEP89 quenched the two films, and PET-MAD relaxed them, and then, with every mass set to 25 u, melted the middle of the stack at 5000 K, held it at 3200 K for 4.5 ps, cooled it to 1400 K in 9 ps and then to 100 K, and relaxed it. r²SCAN at 500 eV (PAW, Γ point, dipole correction) then relaxed it for up to 12 steps, towards 0.12 eV/Å. Atoms tagged 0 stayed where the potentials put them, and those tagged 2 moved as one body. The undoped stacks' and crystalline oxides' values were calculated beforehand in the DFT code, with the same PAW files. A threshold shift is the vacuum step of a blank, which is the same stack with a layer of HfO₂, less this stack's.", "check_against_measurements": "This method missed its check: for six elements, differences between mean shifts were 0.32 V off, where 0.25 was allowed and predicting no change gives 0.44. That supports a large change's direction, and not its size. The other quantities are unchecked. No measured shift was compared for Ce. No measured shift was compared for Ga.", "limits": "There is no silicon channel, gate metal or fixed charge, and the layer was put at the interface by hand. The potentials have no explicit long-range electrostatics. PET-MAD's energies favour large dipoles more than r²SCAN's do, so it probably exaggerates differences between layers. The slab's free faces can set its gap. The melt's height is fixed by an assumed volume for each oxide, which the added thickness mostly repeats.", "note": "This is one small glass. Its step scatters from glass to glass by 0.6 to 1.2 V, depending on the layer, so only the mean of many is a prediction. A state's shares are as the DFT code divides it among the atoms, and another division would give other shares.", "zero_of_the_shifts": "The blank only adds HfO₂ to HfO₂, which should shift nothing, yet its vacuum step lies 0.26 ± 0.05 V from that of the stack with no layer, for an unknown cause. So the zero of these shifts is unsure by about that much, and those from the blank were mostly more negative than the measured ones. This layer's mean shift is negative from the blank and positive from the stack with no layer, so the calculation doesn't show which way it moves a threshold.", "threshold_shift_of_all_cells_V": {"mean": -0.253, "standard_error": 0.059, "cells": 126, "mean_from_the_stack_with_no_layer": 0.024}, "r2SCAN": {"vacuum_step_hafnia_less_silica_eV": -2.115, "slab_gap_eV": 1.572, "highest_filled_state_shares": {"O": 0.94, "Si": 0.01, "Hf": 0.04, "Ce": 0.01, "Ga": 0.02}, "lowest_empty_state_shares": {"O": 0.04, "Si": 0.0, "Hf": 0.0, "Ce": 0.96, "Ga": 0.0}, "threshold_shift_V": 1.367, "largest_force_left_eV_per_angstrom": 0.112, "dopants": {"Ce": {"effective_coordination_number": 4.93, "oxygen_bond_angstrom": 2.232, "share_of_its_oxygens_on_Si": 0.05, "share_of_its_oxygens_on_Hf": 0.74}, "Ga": {"effective_coordination_number": 4.18, "oxygen_bond_angstrom": 1.89, "share_of_its_oxygens_on_Si": 0.12, "share_of_its_oxygens_on_Hf": 0.62}}, "Si_O_Si_bridges": 46, "oxygens_on_one_Si": 4, "O_O_bonds": 0}, "structure_from_the_learned_potentials": {"cell_angstrom": [10.5, 10.5, 29.0], "elements": "O Si Si O Si Si O O O O O O O O Si Si O Si O O Si O Si O O O O O O O O O Si Si Si Si O Si O O O O O O O O O Si Si Si O O Si O Si Si Si O O Si O Si O O O O O O O O Si O O O O Hf O Hf Hf O O Hf O O Hf O O O O O O O O O Hf O O O O Hf Hf O Hf Hf Hf O O Hf O Hf O O Hf Hf Hf O Hf O Hf Hf O Hf O O O O O O O O O O O O Hf O O Hf O O Hf Hf O O O O O O O O Ce O O O O Ga O O Ce Ga Ce Ce O O Ga Ga", "tags": "0011110101001001111010101000011110000011100111111000010001011110000010012121122121112112222211121212122112222122222112121111111221211112222112121111111111111111111111", "positions_angstrom": [[3.792, 8.636, 7.629], [7.759, 6.128, 5.896], [9.826, 1.083, 9.387], [5.7, 9.216, 12.299], [0.117, 8.659, 8.913], [2.152, 9.523, 10.986], [2.529, 9.743, 5.7], [4.054, 5.321, 9.817], [0.84, 8.974, 7.503], [9.698, 7.333, 8.973], [9.82, 1.981, 8.031], [0.315, 0.647, 6.011], [1.257, 8.558, 10.051], [5.934, 2.507, 5.605], [5.158, 8.145, 8.37], [6.013, 10.378, 13.386], [7.62, 3.13, 11.676], [3.142, 1.294, 9.052], [2.146, 1.255, 14.767], [5.305, 6.587, 7.988], [0.892, 1.329, 11.918], [7.894, 6.068, 7.507], [4.857, 5.304, 11.24], [7.062, 10.428, 5.56], [6.626, 3.282, 9.294], [6.581, 5.103, 5.448], [7.075, 1.338, 7.758], [5.059, 8.904, 5.322], [7.426, 7.683, 5.487], [5.106, 8.34, 9.952], [0.044, 4.157, 14.382], [6.115, 1.128, 10.469], [7.423, 4.148, 10.399], [0.003, 4.905, 6.035], [1.467, 10.311, 6.784], [2.9, 5.617, 5.829], [6.392, 8.9, 7.627], [5.436, 4.038, 5.913], [4.189, 3.964, 11.872], [3.18, 8.618, 11.805], [8.578, 1.247, 10.353], [0.161, 3.307, 5.881], [8.515, 2.015, 5.709], [6.444, 5.286, 10.966], [1.2, 10.244, 12.074], [0.579, 1.532, 10.309], [2.952, 2.761, 9.769], [7.414, 1.526, 11.399], [6.076, 1.778, 8.957], [7.073, 1.446, 6.139], [10.377, 5.223, 7.634], [4.625, 1.343, 8.337], [3.629, 8.592, 5.993], [8.703, 4.909, 9.734], [6.535, 8.962, 5.988], [9.963, 1.967, 6.411], [4.356, 5.309, 8.253], [1.596, 4.547, 11.534], [9.2, 5.596, 5.314], [2.739, 3.412, 11.282], [3.036, 0.099, 10.144], [4.713, 8.228, 11.524], [9.743, 9.995, 9.112], [1.372, 5.433, 5.361], [4.016, 4.548, 5.242], [2.956, 5.472, 7.454], [5.168, 4.098, 7.528], [2.117, 0.875, 7.858], [2.261, 2.16, 12.206], [3.246, 7.139, 5.421], [9.157, 5.873, 8.486], [10.149, 1.776, 12.81], [4.314, 7.472, 23.758], [0.847, 3.889, 20.099], [0.816, 10.286, 23.713], [5.833, 10.26, 19.586], [4.264, 9.111, 20.155], [0.816, 3.666, 22.223], [4.316, 8.918, 22.236], [0.898, 1.102, 19.859], [6.068, 5.081, 21.742], [2.654, 5.056, 19.628], [6.901, 6.683, 18.934], [5.817, 3.852, 17.839], [4.315, 3.665, 22.226], [1.141, 6.407, 19.421], [4.91, 1.034, 13.522], [6.068, 10.331, 21.752], [0.815, 5.032, 23.698], [7.813, 10.285, 23.713], [7.818, 5.033, 23.698], [2.566, 5.08, 21.742], [4.178, 5.889, 18.585], [2.394, 1.18, 17.88], [2.548, 10.313, 19.586], [7.813, 2.228, 23.754], [2.036, 5.648, 16.579], [7.813, 7.472, 23.757], [0.49, 6.878, 14.045], [6.064, 6.328, 23.328], [5.991, 5.028, 19.505], [4.313, 2.226, 23.756], [0.816, 8.92, 22.239], [0.832, 2.479, 18.376], [4.828, 9.067, 16.074], [2.566, 2.551, 21.941], [9.566, 7.805, 21.947], [7.815, 8.919, 22.237], [9.564, 10.332, 21.757], [7.779, 2.672, 17.658], [6.064, 7.805, 21.945], [2.565, 10.332, 21.754], [9.564, 6.326, 23.328], [9.564, 1.084, 23.337], [2.565, 6.327, 23.328], [0.768, 9.081, 20.13], [9.781, 5.212, 19.583], [0.815, 2.228, 23.753], [9.661, 10.475, 19.669], [6.065, 1.08, 23.335], [6.211, 9.545, 14.776], [3.905, 5.081, 16.71], [4.384, 6.944, 15.98], [9.154, 1.724, 18.829], [6.315, 1.411, 18.411], [10.038, 4.093, 17.965], [7.882, 4.176, 19.859], [9.564, 2.553, 21.943], [4.319, 10.284, 23.71], [3.061, 9.02, 15.077], [4.316, 5.031, 23.699], [0.773, 7.916, 16.344], [2.309, 9.069, 18.021], [9.787, 9.33, 18.033], [2.339, 7.103, 15.151], [9.566, 5.08, 21.741], [6.063, 2.552, 21.942], [7.814, 3.667, 22.224], [2.566, 7.806, 21.946], [4.351, 3.956, 20.216], [4.378, 2.1, 17.838], [2.565, 1.082, 23.336], [5.87, 9.16, 17.824], [0.815, 7.472, 23.757], [2.807, 5.559, 14.025], [7.782, 9.481, 19.96], [8.572, 7.327, 15.711], [10.106, 10.052, 14.855], [4.4, 0.582, 16.408], [4.197, 1.064, 19.605], [1.506, 10.404, 16.128], [4.157, 3.184, 15.914], [7.366, 0.685, 12.804], [4.729, 6.692, 12.04], [2.722, 3.64, 18.158], [1.24, 5.036, 13.267], [8.318, 3.955, 16.075], [7.871, 1.427, 16.142], [9.874, 5.355, 16.034], [0.773, 7.97, 18.365], [7.893, 8.068, 17.771], [9.369, 1.875, 14.773], [0.173, 1.807, 16.58], [9.52, 6.653, 18.206], [3.895, 1.693, 14.838], [9.966, 8.248, 14.929]]}, "structure_after_r2SCAN": {"cell_angstrom": [10.5, 10.5, 29.0], "elements": "O Si Si O Si Si O O O O O O O O Si Si O Si O O Si O Si O O O O O O O O O Si Si Si Si O Si O O O O O O O O O Si Si Si O O Si O Si Si Si O O Si O Si O O O O O O O O Si O O O O Hf O Hf Hf O O Hf O O Hf O O O O O O O O O Hf O O O O Hf Hf O Hf Hf Hf O O Hf O Hf O O Hf Hf Hf O Hf O Hf Hf O Hf O O O O O O O O O O O O Hf O O Hf O O Hf Hf O O O O O O O O Ce O O O O Ga O O Ce Ga Ce Ce O O Ga Ga", "tags": "0011110101001001111010101000011110000011100111111000010001011110000010012121122121112112222211121212122112222122222112121111111221211112222112121111111111111111111111", "positions_angstrom": [[3.792, 8.636, 7.629], [7.759, 6.128, 5.896], [9.841, 1.078, 9.375], [5.751, 9.202, 12.272], [0.13, 8.653, 8.917], [2.179, 9.522, 10.979], [2.529, 9.743, 5.7], [4.058, 5.329, 9.819], [0.84, 8.974, 7.503], [9.706, 7.33, 8.985], [9.82, 1.981, 8.031], [0.315, 0.647, 6.011], [1.28, 8.553, 10.053], [5.934, 2.507, 5.605], [5.158, 8.145, 8.37], [6.07, 10.363, 13.346], [7.622, 3.126, 11.681], [3.147, 1.289, 9.041], [2.218, 1.298, 14.713], [5.305, 6.587, 7.988], [0.921, 1.335, 11.882], [7.894, 6.068, 7.507], [4.863, 5.304, 11.236], [7.062, 10.428, 5.56], [6.616, 3.277, 9.303], [6.581, 5.103, 5.448], [7.075, 1.338, 7.758], [5.059, 8.904, 5.322], [7.426, 7.683, 5.487], [5.106, 8.351, 9.946], [0.101, 4.192, 14.27], [6.136, 1.112, 10.464], [7.426, 4.142, 10.395], [0.003, 4.905, 6.035], [1.467, 10.311, 6.784], [2.9, 5.617, 5.829], [6.392, 8.9, 7.627], [5.436, 4.038, 5.913], [4.19, 3.962, 11.858], [3.208, 8.628, 11.819], [8.601, 1.272, 10.341], [0.161, 3.307, 5.881], [8.515, 2.015, 5.709], [6.451, 5.276, 10.967], [1.231, 10.254, 12.066], [0.611, 1.515, 10.277], [2.965, 2.762, 9.737], [7.436, 1.524, 11.381], [6.076, 1.772, 8.954], [7.073, 1.446, 6.139], [10.377, 5.223, 7.634], [4.625, 1.343, 8.337], [3.629, 8.592, 5.993], [8.706, 4.905, 9.734], [6.535, 8.962, 5.988], [9.963, 1.967, 6.411], [4.356, 5.309, 8.253], [1.597, 4.56, 11.421], [9.2, 5.596, 5.314], [2.748, 3.425, 11.233], [3.059, 0.097, 10.139], [4.737, 8.227, 11.513], [9.753, 9.986, 9.129], [1.372, 5.433, 5.361], [4.016, 4.548, 5.242], [2.956, 5.472, 7.454], [5.168, 4.098, 7.528], [2.117, 0.875, 7.858], [2.272, 2.184, 12.174], [3.246, 7.139, 5.421], [9.157, 5.873, 8.486], [10.158, 1.779, 12.752], [4.418, 7.484, 23.663], [0.946, 3.903, 20.004], [0.921, 10.298, 23.618], [5.937, 10.264, 19.493], [4.365, 9.12, 20.057], [0.92, 3.678, 22.128], [4.421, 8.93, 22.141], [0.992, 1.103, 19.768], [6.172, 5.093, 21.646], [2.748, 5.057, 19.542], [7.003, 6.698, 18.857], [5.932, 3.856, 17.759], [4.42, 3.677, 22.13], [1.251, 6.406, 19.272], [4.982, 1.029, 13.473], [6.172, 10.343, 21.656], [0.919, 5.044, 23.603], [7.918, 10.298, 23.617], [7.922, 5.045, 23.603], [2.67, 5.092, 21.647], [4.26, 5.893, 18.486], [2.478, 1.194, 17.8], [2.647, 10.314, 19.484], [7.918, 2.24, 23.659], [2.086, 5.632, 16.39], [7.918, 7.485, 23.661], [0.51, 6.907, 13.934], [6.169, 6.34, 23.233], [6.08, 5.042, 19.409], [4.418, 2.238, 23.661], [0.92, 8.932, 22.143], [0.912, 2.479, 18.277], [4.869, 9.076, 16.027], [2.671, 2.563, 21.846], [9.67, 7.817, 21.851], [7.92, 8.931, 22.142], [9.669, 10.344, 21.661], [7.864, 2.698, 17.61], [6.169, 7.817, 21.85], [2.669, 10.344, 21.658], [9.669, 6.338, 23.233], [9.668, 1.096, 23.242], [2.67, 6.34, 23.233], [0.871, 9.077, 20.035], [9.873, 5.211, 19.479], [0.92, 2.24, 23.658], [9.765, 10.484, 19.583], [6.169, 1.092, 23.24], [6.263, 9.531, 14.739], [3.95, 5.085, 16.613], [4.42, 6.955, 15.883], [9.254, 1.734, 18.755], [6.409, 1.426, 18.358], [10.139, 4.116, 17.864], [7.976, 4.171, 19.746], [9.669, 2.565, 21.847], [4.424, 10.296, 23.615], [3.125, 9.057, 14.994], [4.421, 5.044, 23.603], [0.847, 7.925, 16.226], [2.432, 9.06, 17.915], [9.919, 9.36, 17.932], [2.408, 7.13, 15.007], [9.671, 5.092, 21.645], [6.168, 2.564, 21.847], [7.918, 3.679, 22.128], [2.67, 7.818, 21.851], [4.447, 3.954, 20.114], [4.47, 2.113, 17.768], [2.67, 1.095, 23.241], [5.981, 9.157, 17.741], [0.92, 7.484, 23.662], [2.84, 5.644, 13.818], [7.89, 9.481, 19.857], [8.645, 7.32, 15.646], [10.136, 10.064, 14.796], [4.48, 0.597, 16.343], [4.292, 1.064, 19.515], [1.567, 10.424, 16.031], [4.266, 3.21, 15.816], [7.427, 0.666, 12.782], [4.766, 6.7, 12.032], [2.811, 3.666, 18.046], [1.248, 5.106, 13.127], [8.413, 3.952, 16.012], [7.917, 1.424, 16.108], [9.967, 5.356, 15.922], [0.88, 7.979, 18.239], [8.001, 8.095, 17.683], [9.382, 1.872, 14.707], [0.232, 1.814, 16.497], [9.606, 6.679, 18.134], [3.971, 1.713, 14.772], [10.018, 8.263, 14.846]]}, "run_times": ["melt and quench of 2 cells with the learned potential PET-MAD, 64 runs (166 atoms): 2,570 to 5,156 s each on 4 vCPUs (AMD EPYC, Intel Xeon).", "r²SCAN relaxation, 128 runs (166 atoms): 388 to 4,850 s each on 16 vCPUs (AMD EPYC, Intel Xeon).", "HSE06 single point, 4 runs (166 atoms): 879 to 1,239 s each on 16 vCPUs (AMD EPYC, Intel Xeon)."]}